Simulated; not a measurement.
{"formula": "CeTh2O6", "space_group": "P-3m1", "property": "band gap", "method": {"name": "HSE06, without phonons or spin–orbit coupling, but for the values that name the coupling", "program": "dft", "known_error": "In our three tests on gaps that end in an empty f level, HSE06 without spin–orbit coupling lay 0 to 1.1 eV above the measured optical gap."}, "notes": ["HSE06's band edges were sought on its k-mesh, at points where the ground state's bands lie at or near their edges, and where its own levels pointed to a narrower gap. So a place that symmetry doesn't fix is usually taken from those bands, and is only rough.", "The change that spin–orbit coupling makes to the gap is from HSE06 made self-consistent with it.", "Coordinates of k are in the reciprocal axes of the conventional cell."], "structure": {"cell": {"a": 3.928, "c": 9.596}, "sites": [["Ce", "1a", 0, 0, 0], ["Th", "2d", "1/3", "2/3", 0.3297], ["O", "2c", 0, 0, 0.2446], ["O", "2d", "1/3", "2/3", 0.0793], ["O", "2d", "1/3", "2/3", 0.585]], "relaxed_in": "r²SCAN", "starting_structure": "a calculated one from the Alexandria database"}, "values": {"band_gap_eV": 3.54, "gap_type": "indirect", "valence_top_at": "near k = (0, 0.26, 0.05)", "conduction_bottom_at": "M", "least_direct_gap_eV": 3.61, "least_direct_gap_at": "near k = (0.27, 0.27, 0)", "band_gap_with_spin_orbit_eV": 3.4, "least_direct_gap_with_spin_orbit_eV": 3.46}, "ground_state": {"method": "r²SCAN", "program": "dft", "energy_above_hull_meV_per_atom": 7, "band_gap_eV": 2.21, "band_gap_with_spin_orbit_eV": 2.07, "magnetic_order": "none"}, "run_times": {"this_property": ["HSE06 single point with band energies, 2 runs (9 atoms): 24 s (36 k-points, bands at 2 k-points) and 43 s (72 k-points, bands at 3 k-points) on 16 vCPUs (Intel Xeon).", "HSE06+SOC single point with band energies (9 atoms, 36 k-points, bands at 2 k-points): 87 s on 16 vCPUs (Intel Xeon).", "Together these used 41 vCPU-minutes."]}}